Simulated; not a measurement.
{"step": "Cu(hfac)(vtms)* → Cu(hfac)* + vtms*", "covered_by": "hfac*, 3 in the cell, or 1.6 a nm²", "abbreviations": {"vtms": "vinyltrimethylsilane, SiC5H12", "hfac": "hexafluoroacetylacetonate, C5HO2F6"}, "face": "θ-CuAl₂(001)", "about": "Part of a network of reactions for the thermal atomic layer deposition of CuAl2 on itself. The slab was cut from the crystal at rev-vdW-DF2's lattice (a = 6.044, c = 4.870 Å), and is 7.1 Å thick, with its lowest 55% of atoms held and Al outermost. In rev-vdW-DF2 it had the lowest surface energy of 29 endings of 9 low-index faces that aren't polar, each in its smallest cell, at chemical potentials midway between those of the film's equilibria with its two neighbouring solids. In rev-vdW-DF2's tests of this slab with Cl, CO and an adatom, a finer k-mesh than the energies' moved an energy of adsorption by up to 0.07 eV (5.8%), a wider cell (where the site was the same) by 0.02 eV (1.8%), and more held layers by 0.10 eV (8.0%), where the percentages are of those energies' mean size. The film is taken to be this form of the crystal, though it may grow in another, or be amorphous.", "method": "Plane-wave PAW DFT in our DFT code. rev-vdW-DF2 made the structures and vibrations, from starts that learned potentials proposed, and r²SCAN+rVV10, optB88-vdW and RPBE are single points on those structures. optB88-vdW is close kin to rev-vdW-DF2, so their agreement shows little. RPBE has no dispersion, so it binds large fragments too weakly, to the slab and to each other. A star marks what is adsorbed. Energies are electronic, with no zero-point energy unless they say so. PET-MAD ran with D3 dispersion. The slab is Al80Cu30, with its lowest 60 atoms held, in a cell of 1.83 nm² by 30 Å, with a dipole correction. Its k-mesh is 2×2 shifted for structures and 3×3 for energies, which are extrapolated from a Gaussian smearing of 0.2 eV. Each energy had a search for lower electronic states. rev-vdW-DF2's also tested for a magnet, and the other methods have spin only where it found one. In a bond or a structure the slab's atoms are marked (s) and the layer's (l), and z is from the slab's highest atom under the layer alone. Atoms count as bonded within 1.22 times the sum of their covalent radii plus 0.1 Å, and hollows of different stacking aren't told apart. Wavenumbers are with the slab held still, so by the reduced mass the stretch of a bond to one of its atoms is too low, by up to about half where that atom is much the lighter. The layer is held still too, so the stretch of a heavy atom's bond to one of its light atoms can be several times too low. The layer's copies are spectators, and whatever the equation names is added to them. Every structure has that same count, which stay whole on the slab but are arranged anew, and its energy is taken against the layer alone, as its own search arranged it, which needn't be the lowest way. What is added can squeeze the spectators into the rest of a small cell, which can cost more than on a wide face at this coverage. Only a metal atom that is added, bare or in a complex, may bond to spectators, and not if one of its ligands is their like. Any other bond to one counts as another species, and so as another step. Whether such a layer would form, or last at a process's temperature, isn't tested here. Each reactant and product is at its lowest found, in a cell of its own with the whole layer. But Cu(hfac)(vtms)* was sought by landing the free molecule, so a lower form may lie behind a barrier. A path may pass through such a form, and the values still count from the given one.", "the_layer_alone_in_rev-vdW-DF2": {"copies_by_their_bonds": {"C to 1 Al; O to 1 Al; O to 2 Al": 1, "C to 1 Al; O to 2 Al (×2)": 1, "C to 1 Al (×2); C to 2 Al; O to 2 Al (×2)": 1}, "it_rebuilds_the_face": "It moves atoms of the slab by up to about 1.0 Å."}, "search": "The learned potential PET-MAD began 32 scans, tried tops in 64 further arrangements of the spectators, and refined the lowest. DFT tried 2 of its lowest paths, and a lower one may exist. Moves between sites, of the spectators too, are taken to be faster than the step.", "known_errors": ["Against 15 barriers of small molecules on Ru, Rh, Ir and NiAl, derived from measurements (three are those of functionals that match molecular beams, one of them RPBE), the mean absolute error was 0.41 eV (46% of the mean size) in rev-vdW-DF2, 0.50 (55%) in r²SCAN+rVV10, 0.35 (39%) in optB88-vdW and 0.16 (18%) in RPBE. On average rev-vdW-DF2 put the 7 from the gas 0.56 eV (77%) too low, the 5 splittings on the surface 0.29 eV (31%) too low and the 3 recombinations 0.28 eV (22%) too high. In rev-vdW-DF2, 29 differences between them of over 0.2 eV (0.87 on average) were 58% off, and 86% had the right sign. So rev-vdW-DF2 missed our pass mark (0.2 eV and 25%, with differences under 50% off and 85% right in sign). RPBE met it. Trends between faces are barely tested. No measured case had a halogen, a precursor or a large ligand, or was on Mo or a silicide.", "In all 26 whole reactions that were checked against tabulated enthalpies (of metal halides, carbonyls and RuO₄), all four methods put the way from the gaseous precursor to the film too far uphill, by a mean 1.6 to 1.9 eV a molecule (47% to 57% of the mean size). Their spread doesn't show this error, and how it's shared among the steps is unknown.", "That check is of clean faces. Among spectators only two values were checked, water's binding among O on Ru and CO's barrier to burning among O on Rh (with 0.44 of a layer, against the measured 0.5), and the mean absolute error was 0.18 eV (20% of the mean size) in rev-vdW-DF2, 0.33 (37%) in r²SCAN+rVV10, 0.18 (21%) in optB88-vdW and 0.27 (30%) in RPBE. These are too few for a pass.", "A lower arrangement may exist. A fragment that is no step's reactant has seldom had such a start.", "Of 161 random states and tops on covered faces, a search twice as long from another seed found one lower by over 0.1 eV for 29 (18%), by 1.12 eV at most, and only a higher one for 25. It found one for 1 of the 2 that had none.", "In 14 random cases with no spin in the narrower cells, VASP's r²SCAN+rVV10 gave the saddles' heights over their two ends within 0.008 eV of this program's on average (1.0% of their mean size), and 0.04 eV at worst."], "outcome": "The top is a saddle that was converged on DFT's forces, with a negative curvature along its mode. DFT relaxations from its two sides gave the structures before and after it. Those could stop at 0.05 eV/Å, so either may be a shelf and no true minimum.", "top_above_the_reactants_eV": {"covered": {"rev-vdW-DF2": 1.01, "r²SCAN+rVV10": 1.18, "optB88-vdW": 0.89, "RPBE": 0.77, "range": "0.41 eV, 43% of their mean size (0.29 eV without RPBE)"}}, "top_above_the_free_molecule_eV": {"covered": {"rev-vdW-DF2": -1.5, "r²SCAN+rVV10": -1.72, "optB88-vdW": -2.1, "RPBE": 1.16, "range": "3.26 eV, 201% of their mean size (0.60 eV without RPBE)", "signs": "differ, but only by RPBE's"}}, "entrance": "PET-MAD pressed the molecule through the layer onto the slab and lifted it off in several ways, and DFT relaxed only the highest point of the lowest one or two, with the height of its centre held and springs that keep its bonds from stretching far, which can raise it. A point whose layer then moved by over 0.8 Å is passed over, so the easiest way in may be lower. It lay 5.6 Å from the slab, and at -0.18 eV against the free molecule in rev-vdW-DF2. So no clear barrier over the gas was seen, but the potential may hide one further in. The layer moved by up to 0.3 Å in that relaxation, so a point further in may lie higher.", "rates": {"about": "By transition-state theory, at kT/h over the highest in free energy of the top and the two sides, with no tunnelling, diffusion or count of equivalent paths. Where two fragments meet, a constant is per site, and is to be multiplied by both coverages. The adsorbate's atoms vibrate harmonically on a rigid slab, with imaginary modes and those under 50 cm⁻¹ raised to that, which understates the entropy of what is loosely bound. They leave out the layer's own vibrations and the entropy of its arrangements. The products apart have no energy here, so no rise to them is counted.", "°C": [200, 300, 400], "forward": {"rev-vdW-DF2_zero_point_change_to_the_top_eV": -0.05, "rev-vdW-DF2_prefactor_over_the_top_at_300_°C_per_s": "5.1e+13", "log10_rate_constant_per_s": {"rev-vdW-DF2": [3.4, 5.3, 6.6], "r²SCAN+rVV10": [1.6, 3.8, 5.3], "optB88-vdW": [4.7, 6.3, 7.5], "RPBE": [5.9, 7.3, 8.3], "range": [4.3, 3.5, 3.0], "range_without_RPBE": [3.1, 2.5, 2.2]}}, "from_the_gas": {"about": "Of an ideal gas that is trapped at every collision, and then either leaves or takes this step, on 15 sites a nm². It assumes a free way to where the path begins, which may be a ready hole in the layer, so the real chance may be orders of magnitude lower.", "collisions_per_site_and_s_at_10_Pa": [4200.0, 3800.0, 3500.0], "log10_chance_per_collision_if_the_way_in_is_free": {"rev-vdW-DF2": [0.0, 0.0, 0.0], "r²SCAN+rVV10": [0.0, 0.0, 0.0], "optB88-vdW": [0.0, 0.0, 0.0], "RPBE": [-18.9, -16.7, -15.1], "range": [18.9, 16.7, 15.1], "range_without_RPBE": [0.0, 0.0, 0.0]}}}, "in_rev-vdW-DF2": {"apart": {"Cu(hfac)(vtms)*": "Cu to 2 Al; O to 1 Al (×2); C to 1 Al"}, "along_the_path": {"before": {"eV_against_the_top_on_the_structures_mesh": -1.04, "parting_Cu1–C2_Å": 2.06, "bonded": "Cu to 2 Al; O to 1 Al (×2); C to 1 Al"}, "top": {"eV_against_the_top_on_the_structures_mesh": 0.0, "parting_Cu1–C2_Å": 3.53, "bonded": "Cu to 3 Al; O to 1 Al (×2); C to 1 Al"}, "after": {"eV_against_the_top_on_the_structures_mesh": -1.7, "parting_Cu1–C2_Å": 4.84, "bonded": "Cu to 6 Al and 1 Cu; O to 2 Al (×2); C to 1 Al; F to 1 Al"}}, "at_the_top": {"bonds_to_the_slab_Å": {"Cu1–Al(s)": [2.36, 2.47, 2.58], "O20–Al(s)": [1.79], "C21–Al(s)": [2.16], "O25–Al(s)": [1.82]}, "own_bonds_Å": {"C2–C5": 1.34, "C5–Si7": 1.88, "Si7–C8": 1.88, "Si7–C12": 1.88, "Si7–C16": 1.88, "O20–C21": 1.42, "C21–C22": 1.48, "C22–C24": 1.35, "Cu1–O25": 2.16, "C24–O25": 1.36, "C24–C26": 1.52, "C26–F27": 1.36, "C26–F28": 1.36, "C26–F29": 1.35, "C21–C30": 1.53, "C30–F31": 1.35, "C30–F32": 1.36, "C30–F33": 1.39}, "bader_charge_e": -2.64, "bader_charges_e": {"Cu1": -0.32, "C2": -0.07, "C5": -0.69, "Si7": 2.8, "C8": -0.7, "C12": -0.7, "C16": -0.69, "O20": -1.26, "C21": 0.04, "C22": -0.03, "C24": 0.53, "O25": -1.31, "C26": 1.73, "F27": -0.62, "F28": -0.64, "F29": -0.63, "C30": 1.67, "F31": -0.62, "F32": -0.64, "F33": -0.67}, "work_function_eV": {"the_layer_alone": 5.11, "with_it": 4.89}, "wavenumbers_cm-1": "63i 19 30 35 44 52 54 61 66 69 74 91 107 109 116 140 141 149 154 164 166 173 176 190 201 206 224 231 237 270 306 322 348 350 379 386 459 478 497 515 525 547 569 592 617 645 657 665 680 681 684 722 745 754 780 835 836 847 849 863 922 940 982 990 1011 1027 1045 1088 1099 1137 1169 1236 1236 1237 1244 1252 1328 1381 1403 1407 1408 1415 1416 1425 1584 1599 2939 2941 2948 2994 3001 3009 3010 3014 3015 3018 3029 3077 3104", "to_the_nearest_spectators_Å": ["H9–F(l) 2.64", "F28–F(l) 2.66", "Cu1–F(l) 3.11"]}}, "notes": ["Cu(hfac)(vtms)* is bound differently on the clean face (Cu to 3 Al; O to 1 Al (×2); C to 1 Al), so the two faces' values are of unlike states.", "The clean face's top is no saddle.", "Past the top further bonds part, to give Cu* + vtms* + hfac*, so the path doesn't end at the equation's products.", "In RPBE the reactant lies above the free molecule at this structure, so barriers and rates from that state mean little there."], "doubts": ["Some of these results are doubtful; see the notes after them."], "notes_on_the_results": {"doubts": ["Cu(hfac)(vtms)*, with the layer, moves an atom of the slab by about 0.99 Å, so it doesn't simply lie on the face as that was cut.", "On PET-MAD 40 of 112 starts of Cu(hfac)(vtms)* on the clean face broke up, so it may split as it lands. Its state is only the lowest that stayed whole.", "The top, with the layer, moves an atom of the slab by about 1.28 Å, so it doesn't simply lie on the face as that was cut."]}, "run_times": ["a search for a fragment's layers with the learned potential PET-MAD (208 atoms): 3,384 s on 16 vCPUs (AMD EPYC).", "anneals by molecular dynamics, and relaxations with a learned potential, and not DFT (152 atoms): 115 s on one shared H100.", "relaxations with a learned potential, and not DFT (152 atoms): 2 s on one shared H100.", "rev-vdW-DF2 relaxation of a slab in our DFT code, 5 runs (152 atoms): 135 to 248 s each on 16 vCPUs (AMD EPYC).", "rev-vdW-DF2 single point on a slab in our DFT code, with a search for lower electronic states, 2 runs (152 atoms): 93 to 231 s each on 16 vCPUs (AMD EPYC, Intel Xeon).", "a search for a fragment's poses with the learned potential PET-MAD (143 atoms): 3,573 s on 16 vCPUs (AMD EPYC).", "a search for a step's saddles with the learned potential PET-MAD, 2 runs (143 to 185 atoms): 3,374 to 4,253 s each on 16 vCPUs (AMD EPYC, Intel Xeon).", "a search for a fragment's poses among spectators with the learned potential PET-MAD (185 atoms): 7,971 s on 16 vCPUs (Intel Xeon).", "rev-vdW-DF2 search for a saddle and its ends in our DFT code, with the learned potential PET-MAD choosing the steps (185 atoms): 4,493 s on 16 vCPUs (AMD EPYC).", "a run of our DFT code that needed more memory, 2 runs (152 to 185 atoms): 291 to 619 s each on 16 vCPUs (AMD EPYC, Intel Xeon).", "rev-vdW-DF2 single point on a slab in our DFT code, with a search for lower electronic states, 2 runs (152 to 185 atoms): 224 to 250 s each on 32 vCPUs (AMD EPYC).", "r²SCAN+rVV10 single point on a slab in our DFT code, with a search for lower electronic states, 2 runs (152 to 185 atoms): 651 to 837 s each on 16 vCPUs (Intel Xeon).", "optB88-vdW single point on a slab in our DFT code, with a search for lower electronic states, 2 runs (152 to 185 atoms): 145 to 301 s each on 16 vCPUs (AMD EPYC, Intel Xeon).", "RPBE single point on a slab in our DFT code, with a search for lower electronic states, 2 runs (152 to 185 atoms): 116 to 339 s each on 16 vCPUs (AMD EPYC, Intel Xeon).", "rev-vdW-DF2 force constants of an adsorbate by finite differences in our DFT code, 6 runs (185 atoms): 1,020 to 4,119 s each on 16 vCPUs (AMD EPYC, Intel Xeon)."]}